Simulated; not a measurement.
{"formula": "Li6MnBr8", "space_group": "Fm-3m", "property": "relaxed structure and formation energy", "method": {"name": "r²SCAN+U (U = 1.7 eV on Mn)", "program": "dft", "known_error": "On oxides and halides with a U in our tests, it missed measured formation enthalpies by 0.03 eV per atom and volumes by 1% on average. Its competing phases and elements may have used any of our builds. Put on one zero, their energies agreed within 0.13 meV per atom in nine of ten, but about one magnetic run in fifty ended in another state."}, "notes": ["A learned potential took the relaxation's first steps, and DFT finished it. No distortion of lower symmetry was looked for, except any that an order of spins or orbitals brings, so the crystal may be unstable against one.", "The hull is built from a list of measured and predicted phases of these elements, in the same method. Most of those were relaxed by a learned potential and then loosely by DFT, which in a few left the potential's cell as it was.", "The energies of the metals with a U, and of O₂, F₂ and Cl₂, each have a shift that is fitted to measured formation enthalpies.", "A label such as Br1 counts that element's sites, in the structure's order.", "The formation energy is relative to bcc Li, Mn's fitted energy and solid Br₂.", "Our list of phases has no other structure of this formula, so none was compared.", "Its gap is called direct or indirect in the zone of the magnetic cell, which is twice as large as the crystal's primitive cell and folds its bands.", "In our tests on five chlorides and bromides, the gap in r²SCAN with a U was up to 1.5 eV too narrow.", "r²SCAN+U can choose the wrong magnetic order, or give one to a crystal that really has none."], "values": {"formation_energy_eV_per_atom": -1.644, "energy_above_hull_meV_per_atom": 5, "band_gap_eV": 4.23, "gap_is_direct": true, "least_direct_gap_eV": 4.23, "density_g_per_cm3": 3.68, "volume_Å3_per_atom": 22.16, "magnetic_order": "antiferromagnetic", "kind_of_order_is_decided_in_this_method": true, "net_moment_μB_per_formula_unit": 0.0, "dimensions_of_bonding": 3, "is_polar": false, "nearest_neighbours_Å": {"Mn–Br": 2.69, "Li–Br": 2.75}, "neighbours": {"Li": "6 Br at 2.75 Å [LiBr₆ octahedron]", "Mn": "6 Br at 2.69 Å [MnBr₆ octahedron]", "Br1": "6 Li at 2.75 Å", "Br2": "1 Mn at 2.69 Å and 4 Li at 2.75 Å"}, "shortest_distances_of_other_pairs_Å": {"Li–Li": 3.89, "Li–Mn": 3.89}, "lowest_mixture_of_other_formulas": [{"formula": "LiBr", "space_group": "P6_3mc", "share_of_atoms": 0.8, "formation_energy_eV_per_atom": -1.743, "structure_is_from": "the Materials Project"}, {"formula": "MnBr2", "space_group": "R-3m", "share_of_atoms": 0.2, "formation_energy_eV_per_atom": -1.272, "structure_is_from": "the Materials Project"}], "energy_above_that_mixture_meV_per_atom": 5}, "structure": {"cell": {"a": 10.996}, "sites": [["Li", "24d", 0, 0.25, 0.25], ["Mn", "4a", 0, 0, 0], ["Br", "8c", 0.25, 0.25, 0.25], ["Br", "24e", 0.2451, 0, 0]], "relaxed_in": "r²SCAN+U (U = 1.7 eV on Mn)", "before_relaxation": {"source": "a calculated one, made by putting other elements into a structure from the Materials Project or the Crystallography Open Database and relaxing it with the learned potential PET-OMat", "space_group": "Fm-3m", "cell": {"a": 11.053}, "sites": [["Li", "24d", 0, 0.25, 0.25], ["Mn", "4a", 0, 0, 0], ["Br", "8c", 0.25, 0.25, 0.25], ["Br", "24e", 0.2437, 0, 0]]}}, "notes_on_the_results": {"notes": ["Through its 6 Br, Li shares edges with 8 Li and 2 Mn, and corners with 6 Li (Li–Br–Li 178 to 180°). Through its 6 Br, Mn shares edges with 12 Li.", "The LiBr in the mixture lies 7 meV per atom below its usual form, which is in space group Fm-3m (COD 9008664).", "The relaxed crystal is itself among the listed phases, one from Alexandria.", "The spins lie 7.8 Å or more apart and hardly couple, so they would be paramagnetic at all but the lowest temperatures.", "Occupations of the d shells' natural orbitals, out of 1 for each spin, with U = 1.7 eV on Mn: Mn, majority 1.00 × 5 and minority 0.10 × 2, 0.02 × 3."]}, "run_times": {"relaxation_and_ground_state": ["The learned potential PET-OMat, first guess at the structure, which DFT may not use (15 atoms): 8 s on 4 vCPUs (AMD EPYC).", "r²SCAN+U single point, 5 runs (15 atoms, spin-polarised): from 10 s (128 k-points) to 17 s (4×4×4 k-mesh, light settings) on 4 vCPUs (Intel Xeon), summing to 67 s.", "r²SCAN+U single point, 3 runs (30 atoms, spin-polarised): from 9 s (32 k-points, light settings) to 42 s (64 k-points) on 16 vCPUs (Intel Xeon), summing to 60 s.", "r²SCAN+U relaxation (15 atoms, 3×3×3 k-mesh, spin-polarised, 5 steps): 23 s on 4 vCPUs (Intel Xeon).", "r²SCAN+U single point with band energies, 2 runs (30 atoms, 64 k-points, spin-polarised): 25 s (bands at 13 k-points) and 36 s (bands at 29 k-points) on 16 vCPUs (Intel Xeon).", "Together these used 39 vCPU-minutes."]}}